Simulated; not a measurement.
{"material": "amorphous SiO₂/largely crystalline HfO₂ with an oxide layer of 50% Ge and 50% Ti", "family": "dipole layers between amorphous silica and largely crystalline hafnia", "design": {"dopant": "Ge", "codopant": "Ti", "share": 50}, "added_cations_1e14_per_cm2": {"Ge": 3.63, "Ti": 3.63}, "method": "Learned potentials made this structure. NEP89 quenched the two films, and PET-MAD relaxed them, and then, with every mass set to 25 u, melted the middle of the stack at 5000 K, held it at 3200 K for 4.5 ps, cooled it to 1400 K in 9 ps and then to 100 K, and relaxed it. r²SCAN at 500 eV (PAW, Γ point, dipole correction) then relaxed it for up to 12 steps, towards 0.12 eV/Å. Atoms tagged 0 stayed where the potentials put them, and those tagged 2 moved as one body. The undoped stacks' and crystalline oxides' values were calculated beforehand in the DFT code, with the same PAW files. A threshold shift is the vacuum step of a blank, which is the same stack with a layer of HfO₂, less this stack's.", "check_against_measurements": "This method missed its check: for six elements, differences between mean shifts were 0.32 V off, where 0.25 was allowed and predicting no change gives 0.44. That supports a large change's direction, and not its size. The other quantities are unchecked. No measured shift was compared for Ge. Measured with Ti alone, in other stacks: about +0.25 V for 1 nm of its oxide (Maeng et al., Applied Physics Letters 96, 082905, 2010).", "limits": "There is no silicon channel, gate metal or fixed charge, and the layer was put at the interface by hand. The potentials have no explicit long-range electrostatics. PET-MAD's energies favour large dipoles more than r²SCAN's do, so it probably exaggerates differences between layers. The slab's free faces can set its gap. The melt's height is fixed by an assumed volume for each oxide, which the added thickness mostly repeats.", "note": "This is one small glass. Its step scatters from glass to glass by 0.6 to 1.2 V, depending on the layer, so only the mean of many is a prediction. A state's shares are as the DFT code divides it among the atoms, and another division would give other shares.", "zero_of_the_shifts": "The blank only adds HfO₂ to HfO₂, which should shift nothing, yet its vacuum step lies 0.26 ± 0.05 V from that of the stack with no layer, for an unknown cause. So the zero of these shifts is unsure by about that much, and those from the blank were mostly more negative than the measured ones. This layer's mean shift is negative from the blank and positive from the stack with no layer, so the calculation doesn't show which way it moves a threshold.", "threshold_shift_of_all_cells_V": {"mean": -0.12, "standard_error": 0.07, "cells": 124, "mean_from_the_stack_with_no_layer": 0.134}, "r2SCAN": {"vacuum_step_hafnia_less_silica_eV": -2.189, "slab_gap_eV": 2.57, "highest_filled_state_shares": {"O": 0.94, "Si": 0.06, "Hf": 0.0, "Ti": 0.0, "Ge": 0.0}, "lowest_empty_state_shares": {"O": 0.2, "Si": 0.0, "Hf": 0.04, "Ti": 0.76, "Ge": 0.0}, "threshold_shift_V": 0.801, "largest_force_left_eV_per_angstrom": 0.701, "dopants": {"Ge": {"effective_coordination_number": 4.66, "oxygen_bond_angstrom": 1.803, "share_of_its_oxygens_on_Si": 0.12, "share_of_its_oxygens_on_Hf": 0.75}, "Ti": {"effective_coordination_number": 4.1, "oxygen_bond_angstrom": 1.857, "share_of_its_oxygens_on_Si": 0.22, "share_of_its_oxygens_on_Hf": 0.72}}, "Si_O_Si_bridges": 45, "oxygens_on_one_Si": 7, "O_O_bonds": 0}, "structure_from_the_learned_potentials": {"cell_angstrom": [10.5, 10.5, 29.0], "elements": "O O O Si O O Si Si O O O O O O Si O O Si Si O O O Si O O Si Si Si Si O O O Si Si O O O O O O O O O Si O Si O O O O O O Si Si Si O Si O Si O Si O O Si O Si Si O O O O O O O Hf O O O Hf O O O Hf O O O O Hf Hf Hf O Hf Hf Hf O Hf Hf O Hf O Hf Hf O O O Hf Hf O O O O O Hf O O O Hf O O O Hf Hf O Hf O Hf Hf O O O O O O O O O Hf O O O O O O O Ti Ge O O O O O O O Ge O O Ti O O O Ge O Ge Ti Ti O O O", "tags": "001010111011001110000110000011110101011110001100110011000111111100001100212122211211121222112121112111212212211112122212222121111112221122221212111111111111111111111111", "positions_angstrom": [[1.993, 1.491, 8.865], [4.124, 2.274, 7.468], [4.295, 10.107, 12.594], [9.264, 4.665, 5.944], [8.614, 8.967, 10.069], [5.684, 2.677, 5.436], [4.927, 9.873, 9.489], [4.25, 7.156, 13.773], [8.005, 0.898, 10.204], [8.797, 4.752, 7.498], [0.628, 6.581, 12.612], [1.253, 5.69, 9.481], [2.145, 7.383, 7.928], [10.11, 0.345, 8.62], [7.136, 5.326, 10.757], [1.194, 5.2, 15.185], [3.105, 3.632, 9.771], [0.971, 0.713, 7.857], [4.201, 2.12, 5.862], [4.209, 0.537, 5.5], [8.827, 8.846, 5.953], [9.499, 2.275, 12.023], [8.678, 10.352, 9.207], [0.707, 1.694, 6.575], [6.186, 9.282, 5.933], [2.077, 8.446, 6.695], [9.853, 7.606, 6.263], [4.667, 9.713, 6.321], [4.354, 4.75, 12.244], [6.906, 9.32, 12.161], [8.37, 4.451, 11.535], [7.282, 5.288, 9.165], [0.854, 7.152, 8.893], [9.64, 3.451, 10.898], [7.365, 2.613, 7.567], [5.686, 5.04, 11.407], [4.688, 10.034, 7.909], [3.523, 9.394, 10.207], [3.795, 7.643, 12.281], [0.598, 7.989, 10.262], [4.548, 5.581, 13.643], [10.065, 7.369, 7.889], [2.804, 2.816, 5.289], [7.881, 3.848, 8.485], [5.384, 0.783, 10.153], [6.662, 1.724, 10.581], [1.689, 9.894, 7.3], [1.978, 3.761, 7.566], [0.692, 3.876, 11.112], [7.44, 6.888, 11.205], [3.549, 8.567, 6.02], [7.71, 10.076, 7.956], [5.699, 9.506, 13.2], [1.973, 4.625, 10.453], [2.926, 2.761, 8.435], [8.186, 3.61, 5.27], [1.425, 3.113, 6.181], [5.996, 8.694, 9.825], [0.516, 8.063, 11.884], [6.67, 1.94, 12.252], [7.273, 8.431, 10.8], [3.228, 7.342, 15.001], [4.251, 3.179, 12.636], [3.273, 9.094, 11.77], [9.304, 6.249, 5.527], [7.235, 2.443, 5.945], [7.643, 9.903, 6.346], [7.726, 0.898, 5.654], [9.245, 3.282, 9.372], [2.943, 5.227, 11.606], [0.268, 4.088, 5.61], [0.856, 7.983, 5.712], [8.342, 4.881, 23.677], [7.008, 8.839, 19.53], [1.798, 3.128, 23.301], [1.302, 1.749, 16.155], [8.34, 1.382, 23.673], [0.327, 10.13, 21.916], [9.713, 8.379, 22.202], [4.526, 10.201, 18.562], [9.519, 8.493, 19.994], [0.325, 3.131, 21.914], [7.943, 6.75, 19.593], [5.745, 8.803, 16.819], [9.395, 4.739, 20.086], [3.05, 10.136, 21.718], [4.23, 8.198, 19.938], [1.799, 10.13, 23.303], [1.799, 6.628, 23.297], [7.05, 6.629, 23.305], [6.898, 1.171, 19.526], [2.655, 2.999, 19.593], [4.465, 8.381, 22.199], [2.64, 10.048, 19.553], [3.093, 8.381, 23.669], [7.314, 3.067, 16.492], [0.057, 4.837, 18.457], [8.045, 9.611, 15.34], [7.046, 3.129, 23.302], [9.248, 10.42, 17.764], [7.927, 3.126, 19.668], [10.109, 0.807, 16.19], [0.65, 1.38, 23.729], [3.712, 2.106, 17.878], [3.093, 4.879, 23.668], [9.713, 1.38, 22.202], [8.288, 2.988, 13.365], [5.902, 8.383, 23.73], [5.575, 3.128, 21.911], [9.278, 4.572, 14.001], [9.352, 1.554, 20.127], [6.718, 4.883, 16.598], [8.449, 10.34, 19.569], [3.052, 6.631, 21.713], [6.941, 4.953, 19.654], [5.578, 6.631, 21.915], [4.46, 1.379, 22.202], [0.652, 4.882, 23.727], [6.482, 3.066, 14.554], [8.301, 10.13, 21.718], [7.048, 10.13, 23.302], [9.711, 4.88, 22.202], [8.343, 8.38, 23.675], [5.421, 5.108, 18.092], [0.652, 8.377, 23.728], [2.808, 6.434, 19.627], [2.649, 5.998, 16.3], [4.126, 4.779, 19.87], [6.372, 1.098, 16.884], [4.322, 1.665, 20.126], [6.254, 6.912, 18.445], [8.3, 6.63, 21.719], [0.327, 6.629, 21.908], [5.901, 4.879, 23.726], [5.541, 8.127, 14.037], [9.745, 7.177, 14.967], [4.464, 4.879, 22.197], [5.899, 1.379, 23.728], [3.046, 3.125, 21.714], [3.092, 1.381, 23.677], [1.321, 9.535, 17.99], [8.297, 3.133, 21.718], [1.728, 1.259, 19.746], [5.579, 10.131, 21.909], [5.157, 2.096, 13.74], [5.318, 1.392, 18.615], [1.73, 9.126, 12.213], [1.632, 8.172, 19.985], [1.635, 3.686, 17.807], [0.161, 9.902, 14.963], [1.345, 6.545, 17.933], [3.825, 4.42, 16.46], [5.915, 0.169, 14.351], [6.501, 10.093, 15.972], [9.419, 6.635, 18.244], [6.715, 3.121, 9.842], [0.38, 8.156, 18.628], [8.786, 2.052, 15.228], [6.122, 3.059, 18.272], [1.504, 4.853, 19.951], [10.475, 5.82, 14.097], [3.924, 2.0, 15.062], [5.488, 8.563, 18.614], [2.845, 2.7, 16.389], [9.397, 8.822, 14.357], [8.916, 3.387, 17.847], [3.871, 6.554, 17.896], [9.691, 8.722, 12.559]]}, "structure_after_r2SCAN": {"cell_angstrom": [10.5, 10.5, 29.0], "elements": "O O O Si O O Si Si O O O O O O Si O O Si Si O O O Si O O Si Si Si Si O O O Si Si O O O O O O O O O Si O Si O O O O O O Si Si Si O Si O Si O Si O O Si O Si Si O O O O O O O Hf O O O Hf O O O Hf O O O O Hf Hf Hf O Hf Hf Hf O Hf Hf O Hf O Hf Hf O O O Hf Hf O O O O O Hf O O O Hf O O O Hf Hf O Hf O Hf Hf O O O O O O O O O Hf O O O O O O O Ti Ge O O O O O O O Ge O O Ti O O O Ge O Ge Ti Ti O O O", "tags": "001010111011001110000110000011110101011110001100110011000111111100001100212122211211121222112121112111212212211112122212222121111112221122221212111111111111111111111111", "positions_angstrom": [[1.993, 1.491, 8.865], [4.124, 2.274, 7.468], [4.312, 10.283, 12.527], [9.264, 4.665, 5.944], [8.593, 9.003, 10.063], [5.684, 2.677, 5.436], [4.911, 9.997, 9.481], [4.315, 7.367, 13.631], [8.014, 0.933, 10.213], [8.797, 4.752, 7.498], [0.375, 6.829, 12.796], [1.215, 5.674, 9.441], [2.145, 7.383, 7.928], [10.11, 0.345, 8.62], [7.183, 5.476, 10.706], [0.462, 6.047, 15.661], [3.12, 3.654, 9.766], [0.971, 0.713, 7.857], [4.201, 2.12, 5.862], [4.209, 0.537, 5.5], [8.827, 8.846, 5.953], [9.5, 2.436, 12.071], [8.675, 10.382, 9.196], [0.707, 1.694, 6.575], [6.186, 9.282, 5.933], [2.077, 8.446, 6.695], [9.853, 7.606, 6.263], [4.667, 9.713, 6.321], [4.392, 4.96, 12.141], [6.987, 9.441, 12.262], [8.45, 4.617, 11.499], [7.322, 5.351, 9.136], [0.854, 7.152, 8.893], [9.708, 3.539, 10.883], [7.365, 2.613, 7.567], [5.722, 5.086, 11.261], [4.688, 10.034, 7.909], [3.474, 9.598, 10.156], [4.009, 7.826, 12.099], [0.637, 7.974, 10.282], [4.767, 5.842, 13.466], [10.065, 7.369, 7.889], [2.804, 2.816, 5.289], [7.881, 3.848, 8.485], [5.389, 0.918, 10.104], [6.691, 1.808, 10.538], [1.689, 9.894, 7.3], [1.978, 3.761, 7.566], [0.759, 3.929, 11.131], [7.421, 7.006, 11.247], [3.549, 8.567, 6.02], [7.71, 10.076, 7.956], [5.692, 9.734, 13.202], [2.011, 4.679, 10.418], [2.926, 2.761, 8.435], [8.186, 3.61, 5.27], [1.425, 3.113, 6.181], [5.953, 8.838, 9.95], [0.522, 8.212, 11.881], [6.667, 2.132, 12.188], [7.264, 8.555, 10.854], [3.076, 7.537, 14.643], [4.186, 3.407, 12.569], [3.32, 9.236, 11.706], [9.304, 6.249, 5.527], [7.235, 2.443, 5.945], [7.643, 9.903, 6.346], [7.726, 0.898, 5.654], [9.27, 3.315, 9.385], [2.972, 5.427, 11.503], [0.268, 4.088, 5.61], [0.856, 7.983, 5.712], [8.552, 5.709, 23.455], [7.212, 9.632, 19.378], [2.008, 3.956, 23.079], [1.254, 2.305, 15.926], [8.55, 2.21, 23.451], [0.537, 10.958, 21.694], [9.923, 9.207, 21.98], [4.743, 11.044, 18.338], [9.71, 9.259, 19.838], [0.535, 3.959, 21.692], [8.148, 7.584, 19.396], [6.013, 9.549, 16.704], [9.648, 5.55, 19.836], [3.26, 10.964, 21.496], [4.376, 8.986, 19.624], [2.009, 10.957, 23.081], [2.009, 7.456, 23.075], [7.26, 7.457, 23.083], [7.139, 1.914, 19.27], [2.864, 3.851, 19.331], [4.675, 9.209, 21.978], [2.863, 10.869, 19.323], [3.303, 9.209, 23.447], [7.474, 3.903, 16.23], [0.182, 5.682, 18.112], [8.236, 10.521, 15.243], [7.256, 3.957, 23.08], [9.627, 10.769, 17.665], [8.195, 3.92, 19.433], [10.169, 1.208, 15.95], [0.86, 2.208, 23.507], [4.038, 3.17, 17.638], [3.303, 5.707, 23.446], [9.923, 2.207, 21.98], [8.215, 3.29, 13.249], [6.112, 9.211, 23.508], [5.785, 3.956, 21.69], [8.787, 5.029, 14.201], [9.578, 2.341, 19.876], [6.548, 5.584, 16.323], [8.669, 11.106, 19.412], [3.261, 7.459, 21.492], [7.204, 5.76, 19.543], [5.787, 7.459, 21.693], [4.67, 2.207, 21.98], [0.862, 5.71, 23.505], [6.449, 3.446, 14.413], [8.511, 10.958, 21.496], [7.258, 10.958, 23.08], [9.921, 5.708, 21.98], [8.553, 9.207, 23.453], [5.659, 5.842, 18.076], [0.862, 9.205, 23.506], [2.919, 7.239, 19.375], [2.464, 6.367, 16.057], [4.355, 5.616, 19.775], [6.533, 1.912, 16.681], [4.539, 2.482, 19.908], [6.348, 7.689, 18.34], [8.509, 7.458, 21.497], [0.537, 7.457, 21.686], [6.111, 5.707, 23.504], [5.467, 8.425, 14.125], [9.051, 7.81, 14.714], [4.674, 5.707, 21.976], [6.109, 2.207, 23.506], [3.256, 3.953, 21.492], [3.302, 2.209, 23.455], [1.696, 10.336, 17.699], [8.507, 3.961, 21.496], [1.97, 2.099, 19.464], [5.789, 10.958, 21.687], [5.145, 2.403, 13.669], [5.528, 2.235, 18.4], [1.813, 9.151, 12.232], [1.792, 9.066, 19.77], [1.803, 4.502, 17.546], [0.17, 10.286, 14.707], [1.481, 7.47, 17.763], [3.197, 4.727, 15.308], [5.935, 0.52, 14.213], [6.648, 10.876, 15.838], [9.518, 7.47, 17.996], [6.775, 3.186, 9.78], [0.551, 9.095, 18.347], [8.878, 2.578, 15.113], [6.468, 3.86, 18.146], [1.722, 5.689, 19.685], [9.921, 6.353, 14.252], [3.988, 2.123, 15.019], [5.707, 9.406, 18.457], [2.853, 3.149, 16.071], [9.26, 9.451, 14.05], [9.076, 4.286, 17.576], [3.871, 6.756, 17.542], [9.772, 9.136, 12.342]]}, "run_times": ["melt and quench of 2 cells with the learned potential PET-MAD, 64 runs (168 atoms): 2,103 to 5,665 s each on 4 vCPUs (AMD EPYC, Intel Xeon).", "r²SCAN relaxation, 126 runs (168 atoms): 106 to 608 s each on 16 vCPUs (AMD EPYC, Intel Xeon).", "HSE06 single point, 4 runs (168 atoms): 455 to 755 s each on 16 vCPUs (AMD EPYC)."]}